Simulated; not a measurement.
{"material": "amorphous Si₁₂Te₈₂Se₆", "nominal_atomic_percent": {"Se": 6.0, "Si": 12.0, "Te": 82.0}, "how_its_cells_were_made": "A learned potential (a NEP) cooled 6 melts of about 100 atoms (starting temperature 1200 K) at 0.7 K/ps, under 0.3 GPa, and another, PET-MAD, annealed them. VASP, in r²SCAN+rVV10 without spin, then relaxed each glass's atoms and volume at 0 K. The melts were cooled under a load, which was chosen to bring six trial glasses near their measured densities. So fast a quench leaves more disorder than a real glass has, and the composition may really crystallise or unmix.", "cell": "Number 2 of 5. One cell's values scatter about the glass's.", "atoms_in_the_cell": {"Se": 6, "Si": 12, "Te": 82}, "structure": {"method": "A learned potential's quench, last relaxed in r²SCAN+rVV10 by our DFT code.", "cubic_cell_side_angstrom": 15.252, "positions_angstrom": {"Se": [[14.86, 0.16, 13.39], [10.78, 7.43, 0.07], [0.66, 11.72, 7.59], [2.33, 9.6, 11.24], [12.99, 13.67, 8.15], [6.83, 15.05, 10.42]], "Si": [[1.88, 9.25, 13.47], [13.69, 11.45, 8.1], [7.51, 0.04, 12.6], [4.15, 8.2, 10.9], [1.56, 14.55, 12.55], [8.5, 7.67, 15.07], [2.7, 13.28, 14.22], [11.28, 9.24, 1.4], [10.83, 10.09, 9.67], [4.55, 15.03, 10.08], [8.04, 7.97, 11.36], [10.78, 13.49, 7.57]], "Te": [[1.95, 12.9, 3.21], [13.97, 3.87, 14.19], [11.58, 13.54, 1.11], [9.21, 13.49, 13.14], [5.57, 9.67, 1.52], [10.68, 8.4, 7.8], [8.04, 6.99, 9.01], [8.4, 3.68, 4.82], [2.2, 8.66, 2.77], [1.23, 11.3, 14.82], [6.13, 9.62, 11.61], [12.31, 2.22, 10.23], [2.66, 2.87, 4.82], [6.41, 9.31, 5.33], [14.17, 13.72, 2.09], [5.67, 0.29, 14.31], [2.47, 3.1, 0.2], [14.25, 4.61, 6.03], [5.34, 3.77, 3.8], [1.94, 5.76, 8.47], [0.72, 12.97, 10.76], [10.64, 0.98, 3.23], [3.86, 7.94, 14.45], [7.77, 10.1, 15.08], [13.56, 13.41, 12.26], [14.99, 7.92, 13.76], [11.87, 1.47, 6.48], [7.09, 6.63, 1.6], [11.22, 4.13, 6.13], [10.15, 9.22, 11.91], [7.82, 12.73, 5.47], [0.65, 1.17, 8.01], [6.38, 0.49, 2.75], [6.34, 3.18, 14.29], [15.06, 7.54, 7.8], [8.84, 2.17, 12.7], [4.93, 12.75, 13.24], [8.07, 6.14, 13.07], [9.79, 9.37, 3.46], [3.89, 6.12, 12.31], [4.85, 0.57, 7.67], [0.3, 11.05, 5.11], [13.23, 10.54, 10.41], [10.41, 6.69, 4.04], [5.92, 3.81, 10.35], [13.71, 9.17, 2.0], [4.6, 3.35, 8.0], [3.02, 14.41, 5.36], [11.57, 2.84, 15.09], [7.88, 6.39, 5.47], [3.87, 5.06, 1.47], [1.05, 6.05, 2.42], [0.23, 6.15, 11.69], [13.41, 6.54, 9.91], [13.78, 13.64, 4.85], [6.34, 9.91, 8.04], [2.93, 1.16, 11.44], [8.55, 4.33, 9.72], [5.08, 6.43, 4.92], [11.11, 0.21, 12.45], [4.22, 7.9, 8.38], [8.27, 12.36, 2.78], [8.03, 3.98, 1.13], [9.41, 12.13, 9.18], [11.96, 3.38, 2.6], [14.89, 3.18, 9.42], [2.26, 8.9, 5.51], [14.96, 2.04, 5.35], [13.66, 6.82, 3.52], [5.66, 12.47, 2.01], [2.76, 14.72, 1.05], [1.94, 5.5, 5.51], [12.79, 9.77, 6.43], [9.7, 0.47, 8.03], [3.8, 12.63, 9.85], [8.81, 0.82, 1.15], [11.55, 11.13, 14.99], [10.88, 12.96, 5.09], [7.55, 0.43, 5.18], [11.87, 4.18, 12.07], [0.02, 3.1, 1.58], [4.43, 12.45, 7.03]]}}, "density": {"method": "The volume that VASP's r²SCAN+rVV10 gave after the learned potential's quench.", "known_error": "It was about 4% under the measured density in 32 chalcogenide glasses and films.", "g_per_cm3": 5.28}, "thermal_conductivity": {"method": "Calculated by the harmonic theory of Allen and Feldman, in r²SCAN+rVV10 without spin, by our plane-wave PAW DFT code. That relaxed the cell's atoms again at its volume, to 0.003 eV/Å, and found its force constants by perturbation theory, at 300 eV and Γ. They were interpolated to 4×4×4 wavevectors. The long-ranged forces of the Born charges are left out in this cell, where the filled and empty levels at that k-point, which may be a defect's, lie within 0.5 eV, and the levels there are smeared by 0.05 eV. A mode's diffusivity sums its couplings to the others by the heat flux, and we gave that sum's delta function a Gaussian's standard deviation of 0.28 meV, which is four spacings of the lower half of the modes. The modes have Bose–Einstein statistics, and the structure is frozen at every temperature. Anharmonicity, the long free paths of sound waves, any electrons' heat and a film's interfaces are left out.", "known_error": "It usually reads low, and it failed its check on changes. For about 35 chalcogenide glasses and films at room temperature, it gave a median of about 0.75 of the measured value, and 0.6 to 1.15 for eight in ten. Most bulk selenides read about 0.7, as did Ge₂Sb₂Te₅, the best-measured film, while one laboratory's films and two Te-rich glasses mostly read high. It followed the changes among bulk Ge–Ga–Se glasses, but among like tellurides it did worse than assuming none. Other temperatures are unchecked, and many such glasses soften or crystallise below 600 K.", "at_300_k_w_per_m_k": 0.125, "along_x_y_and_z_at_300_k_w_per_m_k": [0.139, 0.122, 0.115], "by_temperature_w_per_m_k": {"100 K": 0.119, "150 K": 0.123, "200 K": 0.124, "250 K": 0.125, "300 K": 0.125, "400 K": 0.126, "500 K": 0.126, "600 K": 0.126}}, "notes_on_the_results": {"remarks": ["One melt gave no relaxation. The relaxation stalled."]}, "run_times": ["r²SCAN+rVV10 relaxation, perturbation theory and Allen–Feldman sums in our DFT code (100 atoms): 2,822 s on 16 vCPUs (AMD EPYC)."]}